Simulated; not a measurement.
{"step": "Al(N(CH3)2)2(iPr-amd)* → Al(N(CH3)2)(iPr-amd)* + N(CH3)2*", "abbreviations": {"iPr-amd": "N,N'-diisopropylacetamidinate, C8H17N2"}, "face": "θ-CuAl₂(001)", "about": "Part of a network of reactions for the thermal atomic layer deposition of CuAl2 on itself. The slab was cut from the crystal at rev-vdW-DF2's lattice (a = 6.044, c = 4.870 Å), and is 7.1 Å thick, with its lowest 55% of atoms held and Al outermost. In rev-vdW-DF2 it had the lowest surface energy of 29 endings of 9 low-index faces that aren't polar, each in its smallest cell, at chemical potentials midway between those of the film's equilibria with its two neighbouring solids. In rev-vdW-DF2's tests of this slab with Cl, CO and an adatom, a finer k-mesh than the energies' moved an energy of adsorption by up to 0.07 eV (5.8%), a wider cell (where the site was the same) by 0.02 eV (1.8%), and more held layers by 0.10 eV (8.0%), where the percentages are of those energies' mean size. The film is taken to be this form of the crystal, though it may grow in another, or be amorphous.", "method": "Plane-wave PAW DFT in our DFT code. rev-vdW-DF2 made the structures and vibrations, from starts that learned potentials proposed, and r²SCAN+rVV10, optB88-vdW and RPBE are single points on those structures. optB88-vdW is close kin to rev-vdW-DF2, so their agreement shows little, and RPBE has no dispersion, so it binds large fragments too weakly. A star marks what is adsorbed. Each fragment is alone in its cell on a clean face, where a film that grows is crowded and rough. Energies are electronic, with no zero-point energy unless they say so. The slab is Al80Cu30, with its lowest 60 atoms held, in a cell of 1.83 nm² by 27.5 Å, with a dipole correction. Its k-mesh is 2×2 shifted for structures and 3×3 for energies, which are extrapolated from a Gaussian smearing of 0.2 eV. Each energy had a search for lower electronic states. rev-vdW-DF2's also tested for a magnet, and the other methods have spin only where it found one. Wavenumbers are with the slab held still, so by the reduced mass the stretch of a bond to one of its atoms is too low, by up to about half where that atom is much the lighter. Reactants and products are each at their lowest found, and apart, from runs that aren't among those timed here. Free molecules and solids were relaxed in rev-vdW-DF2 too, in cells and meshes of their own, and each method has one cutoff for them and the slab. Atoms count as bonded within 1.22 times the sum of their covalent radii plus 0.1 Å, and hollows of different stacking aren't told apart.", "search": "The learned potential PET-MAD began 18 scans and 40 guesses with the bonds half made, and refined the lowest, which it also tried at 24 other places. Another learned potential climbed from 32 copies of the lowest tops. DFT tried 4 of the lowest paths, and a lower one may exist. Moves between sites and conformers are taken to be faster than the step. One calculator jumped between all these structures, which is the likely cause of any warning on its trajectory's energy.", "known_errors": ["Against 15 barriers of small molecules on Ru, Rh, Ir and NiAl, derived from measurements (three are those of functionals that match molecular beams, one of them RPBE), the mean absolute error was 0.41 eV (46% of the mean size) in rev-vdW-DF2, 0.50 (55%) in r²SCAN+rVV10, 0.35 (39%) in optB88-vdW and 0.16 (18%) in RPBE. On average rev-vdW-DF2 put the 7 from the gas 0.56 eV (77%) too low, the 5 splittings on the surface 0.29 eV (31%) too low and the 3 recombinations 0.28 eV (22%) too high. In rev-vdW-DF2, 29 differences between them of over 0.2 eV (0.87 on average) were 58% off, and 86% had the right sign. So rev-vdW-DF2 missed our pass mark (0.2 eV and 25%, with differences under 50% off and 85% right in sign). RPBE met it. Trends between faces are barely tested. No measured case had a halogen, a precursor or a large ligand, or was on Mo or a silicide.", "In all 26 whole reactions that were checked against tabulated enthalpies (of metal halides, carbonyls and RuO₄), all four methods put the way from the gaseous precursor to the film too far uphill, by a mean 1.6 to 1.9 eV a molecule (47% to 57% of the mean size). Their spread doesn't show this error, and how it's shared among the steps is unknown.", "A random 162 steps were searched again on PET-MAD alone, about three times as hard and from another seed. In rev-vdW-DF2 its top was over 0.1 eV lower (about 14% of a typical barrier) in 24, and that much higher in 11. Only 10 of the lower ones were converged saddles that lead to the products, and those were at most 0.5 eV lower.", "As a test of the program alone, VASP made r²SCAN+rVV10 single points on the same structures for 1099 steps of smaller fragments without spin. Its barriers differed from our DFT code's by a mean 0.004 eV (0.6% of their mean size), and by at most 0.03."], "outcome": "The top is a saddle that was converged on DFT's forces, with a negative curvature along its mode. DFT relaxations from its two sides gave the structures before and after it. Those could stop at 0.05 eV/Å, so either may be a shelf and no true minimum.", "top_above_the_reactants_eV": {"rev-vdW-DF2": 0.69, "r²SCAN+rVV10": 0.92, "optB88-vdW": 0.63, "RPBE": 0.52, "range": "0.40 eV, 58% of their mean size (0.29 eV without RPBE)"}, "top_above_the_free_molecule_eV": {"rev-vdW-DF2": -1.53, "r²SCAN+rVV10": -1.51, "optB88-vdW": -1.73, "RPBE": 0.42, "range": "2.15 eV, 166% of their mean size (0.22 eV without RPBE)", "signs": "differ, but only by RPBE's"}, "reaction_energy_eV": {"rev-vdW-DF2": -0.14, "r²SCAN+rVV10": -0.18, "optB88-vdW": -0.1, "RPBE": -0.31, "range": "0.21 eV, 115% of their mean size (0.08 eV without RPBE)", "signs": "agree"}, "rates": {"about": "By transition-state theory, at kT/h over the highest in free energy of the top and the two sides, with no tunnelling, diffusion or count of equivalent paths. Where two fragments meet, a constant is per site, and is to be multiplied by both coverages. The adsorbate's atoms vibrate harmonically on a rigid slab, with imaginary modes and those under 50 cm⁻¹ raised to that, which understates the entropy of what is loosely bound.", "°C": [200, 300, 400], "forward": {"rev-vdW-DF2_zero_point_change_to_the_top_eV": -0.05, "rev-vdW-DF2_prefactor_over_the_top_at_300_°C_per_s": "8.8e+12", "log10_rate_constant_per_s": {"rev-vdW-DF2": [6.1, 7.3, 8.2], "r²SCAN+rVV10": [3.6, 5.3, 6.4], "optB88-vdW": [6.7, 7.8, 8.6], "RPBE": [7.9, 8.8, 9.4], "range": [4.3, 3.5, 3.0], "range_without_RPBE": [3.1, 2.5, 2.2]}}, "backward": {"rev-vdW-DF2_zero_point_change_to_the_top_eV": 0.02, "rev-vdW-DF2_prefactor_over_the_top_at_300_°C_per_s": "3.1e+11", "log10_rate_constant_per_s": {"rev-vdW-DF2": [2.5, 4.1, 5.2], "r²SCAN+rVV10": [-0.4, 1.6, 3.1], "optB88-vdW": [3.5, 4.9, 5.9], "RPBE": [2.5, 4.0, 5.1], "range": [3.9, 3.3, 2.8], "range_without_RPBE": [3.9, 3.3, 2.8]}}, "from_the_gas": {"about": "Of an ideal gas that is trapped at every collision, and then either leaves or takes this step, on 15 sites a nm².", "collisions_per_site_and_s_at_10_Pa": [5000.0, 4600.0, 4200.0], "log10_chance_per_collision": {"rev-vdW-DF2": [0.0, 0.0, 0.0], "r²SCAN+rVV10": [0.0, 0.0, 0.0], "optB88-vdW": [0.0, 0.0, 0.0], "RPBE": [-14.6, -13.6, -12.9], "range": [14.6, 13.6, 12.9], "range_without_RPBE": [0.0, 0.0, 0.0]}}}, "in_rev-vdW-DF2": {"apart": {"Al(N(CH3)2)2(iPr-amd)*": "Al to 2 Al; N to 1 Al (×2)", "Al(N(CH3)2)(iPr-amd)*": "Al to 3 Al; N to 1 Al", "N(CH3)2*": "N to 2 Al"}, "along_the_path": {"before": {"eV_against_the_top_on_the_structures_mesh": -0.39, "parting_Al1–N33_Å": 2.0, "bonded": "Al to 1 Al; N to 1 Al (×2)"}, "top": {"eV_against_the_top_on_the_structures_mesh": 0.0, "parting_Al1–N33_Å": 2.69, "bonded": "Al to 2 Al; N to 1 Al (×2)"}, "after": {"eV_against_the_top_on_the_structures_mesh": -0.36, "parting_Al1–N33_Å": 4.62, "bonded": "Al to 3 Al; N to 1 Al (×2)"}}, "at_the_top": {"bonds_to_the_slab_Å": {"Al1–Al(s)": [2.6, 3.09], "N33–Al(s)": [1.95], "N42–Al(s)": [2.03]}, "own_bonds_Å": {"Al1–C6": 2.42, "C2–C6": 1.5, "Al1–N7": 2.0, "C6–N7": 1.33, "N7–C8": 1.46, "C8–C10": 1.53, "C8–C14": 1.53, "Al1–N18": 1.98, "C6–N18": 1.35, "N18–C19": 1.46, "C19–C21": 1.54, "C19–C25": 1.54, "C29–N33": 1.47, "N33–C34": 1.47, "Al1–N42": 2.01, "C38–N42": 1.48, "N42–C43": 1.49}, "bader_charge_e": "not given, as its basins were doubtful", "work_function_eV": {"clean": 4.06, "with_it": 3.05}, "largest_move_of_a_slab_atom_Å": 0.61, "wavenumbers_cm-1": "71i 38 44 51 66 74 80 85 104 112 119 128 144 163 178 179 183 193 202 214 222 225 232 239 243 251 258 259 269 280 289 295 304 346 358 370 397 408 420 433 440 468 482 496 577 591 681 779 793 853 879 882 892 893 915 915 921 991 1009 1010 1015 1063 1065 1072 1085 1088 1098 1109 1117 1127 1133 1136 1150 1184 1193 1218 1296 1303 1320 1326 1340 1343 1351 1362 1368 1374 1376 1398 1401 1405 1407 1417 1422 1425 1425 1429 1431 1434 1435 1436 1440 1443 1446 1447 1448 1455 1461 1470 1515 2825 2847 2849 2896 2905 2917 2924 2930 2932 2945 2950 2951 2959 2967 2971 2979 2984 2987 2994 3006 3008 3012 3014 3015 3017 3022 3029 3048 3084", "structure_Å": "Al1 0.00 0.00 2.70; C2 0.37 2.07 6.01; H3 0.00 1.54 6.89; H4 -0.13 3.04 5.96; H5 1.45 2.25 6.15; C6 0.15 1.28 4.75; N7 -0.15 1.79 3.57; C8 -0.16 3.21 3.20; H9 -0.23 3.18 2.09; C10 -1.40 3.97 3.67; H11 -2.32 3.45 3.37; H12 -1.41 4.97 3.22; H13 -1.43 4.09 4.77; C14 1.14 3.95 3.52; H15 2.01 3.36 3.18; H16 1.26 4.16 4.59; H17 1.16 4.91 2.99; N18 0.27 -0.07 4.66; C19 0.48 -0.98 5.78; H20 0.61 -1.96 5.30; C21 1.76 -0.73 6.58; H22 2.61 -0.51 5.91; H23 1.66 0.11 7.29; H24 2.02 -1.62 7.17; C25 -0.74 -1.12 6.70; H26 -0.94 -0.20 7.27; H27 -1.65 -1.36 6.13; H28 -0.57 -1.93 7.43; C29 1.01 -3.53 3.06; H30 1.81 -4.30 3.00; H31 0.12 -3.97 2.59; H32 0.79 -3.37 4.13; N33 1.40 -2.28 2.39; C34 2.67 -1.83 3.01; H35 2.58 -1.79 4.10; H36 2.93 -0.82 2.65; H37 3.51 -2.51 2.77; C38 -2.13 -1.92 3.02; H39 -1.47 -2.66 2.55; H40 -3.17 -2.24 2.87; H41 -1.92 -1.90 4.11; N42 -1.90 -0.58 2.43; C43 -2.86 0.35 3.08; H44 -3.89 0.00 2.92; H45 -2.76 1.36 2.65; H46 -2.67 0.42 4.16; Al(s) -2.05 -0.38 0.42; Al(s) 0.96 0.44 0.32; Al(s) 1.52 -2.54 0.46"}}, "notes": ["Whatever has over nine atoms other than H is in a wider cell than the rest. Each energy is taken against its own cell's clean slab.", "No barrier was sought between the gas and its adsorbed state."], "run_times": ["a search for a fragment's poses with the learned potential PET-MAD (156 atoms): 1,276 s on 16 vCPUs (AMD EPYC).", "a search for a step's saddles with the learned potential PET-MAD (156 atoms): 2,334 s on 16 vCPUs (AMD EPYC).", "rev-vdW-DF2 search for a saddle and its ends in our DFT code, with the learned potential PET-MAD choosing the steps, 2 runs (156 atoms): 1,528 to 3,860 s each on 16 vCPUs (AMD EPYC, Intel Xeon).", "rev-vdW-DF2 relaxation of a slab in our DFT code (110 atoms): 31 s on 16 vCPUs (AMD EPYC).", "rev-vdW-DF2 single point on a slab in our DFT code, with a search for lower electronic states, 3 runs (110 to 156 atoms): 26 to 392 s each on 16 vCPUs (AMD EPYC).", "r²SCAN+rVV10 single point on a slab in our DFT code, with a search for lower electronic states, 2 runs (110 to 156 atoms): 165 to 902 s each on 16 vCPUs (AMD EPYC, Intel Xeon).", "optB88-vdW single point on a slab in our DFT code, with a search for lower electronic states, 2 runs (110 to 156 atoms): 61 to 69 s each on 16 vCPUs (AMD EPYC).", "RPBE single point on a slab in our DFT code, with a search for lower electronic states, 2 runs (110 to 156 atoms): 47 to 217 s each on 16 vCPUs (AMD EPYC, Intel Xeon).", "searches for saddles and their ends with a learned potential, and not DFT (156 atoms): 41 s on one shared H100.", "rev-vdW-DF2 force constants of an adsorbate by finite differences in our DFT code, 8 runs (156 atoms): 901 to 3,103 s each on 16 vCPUs (AMD EPYC, Intel Xeon)."]}